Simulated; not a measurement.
{"formula": "Ca2PdPt2", "space_group": "C2/c", "property": "relaxed structure and formation energy", "method": {"name": "r²SCAN", "program": "our DFT code", "known_error": "On alloys and other crystals with few anions or none in our tests, it missed measured formation enthalpies by 0.05 eV per atom and volumes by 1.5% on average. Its competing phases and elements may have used any of our builds. Put on one zero, their energies agreed within 0.13 meV per atom in nine of ten, but about one magnetic run in fifty ended in another state."}, "notes": ["A learned potential took the relaxation's first steps, and DFT finished it. No distortion of lower symmetry was looked for, except any that an order of spins or orbitals brings, so the crystal may be unstable against one.", "The values with spin–orbit coupling rest on a further run, with no atom moved. All the others leave it out. In our tests on six compounds, our DFT code and VASP differed by 0.01 eV per atom on average in the coupling's effect on the formation energy.", "The hull is built from a list of measured and predicted phases of these elements, in the same method. Most of those were relaxed by a learned potential and then loosely by DFT, which in a few left the potential's cell as it was.", "In our tests the cohesive energies of 22 transition metals missed by 0.4 eV per atom on average, and a compound carries its elements' errors in proportion.", "The states at the Fermi level are averaged over about 0.1 eV.", "The formation energy is relative to fcc Ca, fcc Pd (ferromagnetic in r²SCAN, unlike the real metal; the moments lower that metal by about 10 meV per Pd atom) and fcc Pt."], "values": {"formation_energy_eV_per_atom": -0.87, "energy_above_hull_meV_per_atom": 45, "cohesive_energy_eV_per_atom": 4.8, "band_gap_eV": 0.0, "states_at_fermi_level_per_eV_per_atom": 0.34, "unenhanced_sommerfeld_coefficient_mJ_per_K2_per_mol_of_atoms": 0.8, "density_g_per_cm3": 9.22, "volume_Å3_per_atom": 20.78, "magnetic_order": "none", "formation_energy_with_spin_orbit_eV_per_atom": -0.838, "band_gap_with_spin_orbit_eV": 0.0, "states_at_fermi_level_with_spin_orbit_per_eV_per_atom": 0.37, "dimensions_of_bonding": 3, "is_polar": false, "nearest_neighbours_Å": {"Pt–Pt": 2.63, "Pd–Pt": 2.65, "Ca–Pt": 2.93}, "neighbours": {"Ca": "6 Pt at 2.93 to 3.20 Å, 4 Pd at 3.14 to 3.46 Å and 5 Ca at 3.46 to 3.74 Å", "Pd": "4 Pt (2 at 2.65 and 2 at 2.70 Å) and 8 Ca at 3.14 to 3.46 Å [distorted icosahedron]", "Pt": "2 Pt at 2.63 and 2.85 Å, 2 Pd at 2.65 and 2.70 Å and 6 Ca at 2.93 to 3.20 Å"}, "lowest_mixture_of_other_formulas": [{"formula": "CaPdPt", "space_group": "Imma", "share_of_atoms": 0.6, "formation_energy_eV_per_atom": -0.879, "structure_is_from": "OQMD"}, {"formula": "CaPt", "space_group": "P6_3/mmc", "share_of_atoms": 0.4, "formation_energy_eV_per_atom": -0.971, "structure_is_by_analogy": true}], "energy_above_that_mixture_meV_per_atom": 45}, "structure": {"cell": {"a": 9.474, "b": 5.474, "c": 8.289, "beta": 104.85}, "sites": [["Ca", "8f", 0.1512, 0.139, 0.1545], ["Pd", "4e", 0, 0.6686, 0.25], ["Pt", "8f", 0.1298, 0.3674, 0.5028]], "relaxed_in": "r²SCAN", "before_relaxation": {"source": "a calculated one from the Alexandria database", "space_group": "C2/c", "cell": {"a": 9.558, "b": 5.517, "c": 8.337, "beta": 105}, "sites": [["Ca", "8f", 0.1513, 0.1397, 0.1541], ["Pd", "4e", 0, 0.6721, 0.25], ["Pt", "8f", 0.1301, 0.3673, 0.5026]]}}, "notes_on_the_results": {"notes": ["Another structure of this formula, one from Alexandria in space group Immm, lies 42 meV per atom below the crystal. That structure has a formation energy of −0.912 eV per atom and 20.9 Å³ per atom, and is listed with 5 atoms in its primitive cell. On its own mesh of k-points, that structure's gap is zero in r²SCAN.", "No lower state came from starting with parallel or opposed spins."]}, "run_times": {"relaxation_and_ground_state": ["The learned potential PET-MAD, first guess at the structure, which DFT may not use (10 atoms): 12 s on 4 vCPUs (AMD EPYC).", "Our DFT code, r²SCAN single point, 3 runs (10 atoms): from 22 s (192 k-points, light settings) to 24 s (64 k-points, spin-polarised) on 4 vCPUs (Intel Xeon), summing to 69 s.", "Our DFT code, r²SCAN single point, 9 runs: from 7 s (10 atoms, 192 k-points, spin-polarised, light settings) to 40 s (20 atoms, 120 k-points, spin-polarised, light settings) on 16 vCPUs, summing to 2.8 min.", "Our DFT code, r²SCAN relaxation (10 atoms, 200 k-points, 5 steps): 17 s on 16 vCPUs (Intel Xeon).", "Our DFT code, r²SCAN single point with band energies (10 atoms, 245 k-points, bands at 297 k-points): 21 s on 16 vCPUs (AMD EPYC).", "Our DFT code, r²SCAN single point with density of states (10 atoms, 98 k-points, 784-point k-mesh for the density of states): 10 s on 16 vCPUs (AMD EPYC).", "Our DFT code, r²SCAN+SOC single point with density of states (10 atoms, 98 k-points, 784-point k-mesh for the density of states): 75 s on 16 vCPUs (Intel Xeon).", "Together these used 82 vCPU-minutes."]}}